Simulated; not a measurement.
{"formula": "NaLiInBr3", "space_group": "P2_1/m", "property": "effective masses", "method": {"name": "r²SCAN+rVV10 without spin–orbit coupling or phonons, as the bare bands' conductivity masses, averaged over each edge's carriers at 300 K", "program": "The DFT code and BoltzTraP2 26.3.1", "known_error": "In our tests against HSE06 with spin–orbit coupling, r²SCAN's mean masses were 8% off for the electrons of 12 semiconductors and 13% off for the holes of nine, which were mostly too light."}, "notes": ["A carrier's mass is the harmonic mean over directions.", "The distance to the next band is the least at one k-point, among the states within 0.1 eV of the edge.", "Spin–orbit coupling on its heavy atoms can change the masses markedly.", "Coordinates of k are in the reciprocal axes of the conventional cell.", "The remaining notes are on the crystal's structure and ground state.", "The gap of a halide in r²SCAN+rVV10 is typically 25 to 35% too narrow, by our tests."], "structure": {"cell": {"a": 8.754, "b": 4.322, "c": 9.502, "beta": 104.26}, "sites": [["Na", "2e", 0.1625, 0.25, 0.1403], ["Li", "2e", 0.589, 0.25, 0.6099], ["In", "2e", 0.7031, 0.25, 0.2204], ["Br", "2e", 0.0546, 0.25, 0.8274], ["Br", "2e", 0.3044, 0.25, 0.4618], ["Br", "2e", 0.6112, 0.25, 0.8766]], "relaxed_in": "r²SCAN+rVV10", "starting_structure": "a calculated one from the Alexandria database"}, "values": {"electron_mass_mₑ": 0.62, "electron_masses_by_direction_mₑ": {"along b": 0.42, "at 2° from [101]": 0.53, "at 3° from [10−1]": 1.8}, "electron_density_of_states_mass_mₑ": 0.71, "effective_density_of_conduction_states_at_300_K_per_cm3": 1.5e+19, "conduction_bottom_at": "zone-boundary point k = (0.5, 0, −0.5)", "distance_to_the_next_conduction_band_eV": 0.44, "hole_mass_mₑ": 2.7, "hole_masses_by_direction_mₑ": {"at 2° from a": 1.3, "along b": 3.4, "at 2° from the normal to the ab plane": 18}, "hole_density_of_states_mass_mₑ": 4.8, "effective_density_of_valence_states_at_300_K_per_cm3": 2.7e+20, "valence_top_at": "near k = (0.5, 0.15, −0.49)", "distance_to_the_next_valence_band_eV": 0.02}, "ground_state": {"method": "r²SCAN+rVV10", "program": "dft", "energy_above_hull_meV_per_atom": 51, "magnetic_order": "none"}, "run_times": {"this_property": ["r²SCAN+rVV10 single point with band energies, 5 runs (12 atoms, 30 k-points): from 6 s (bands at 48 k-points) to 21 s (bands at 320 k-points) on 16 vCPUs, summing to 74 s.", "r²SCAN+rVV10 single point with band energies (12 atoms, 30 k-points, bands at 1 k-point): 8 s on 4 vCPUs (Intel Xeon).", "BoltzTraP2, band interpolation and Boltzmann transport (12 atoms, 4 bands, 545 irreducible k-points): 4 s on 4 vCPUs (AMD EPYC).", "Together these used 21 vCPU-minutes."]}}